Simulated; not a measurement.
{"formula": "CuNiP2O7", "space_group": "P-1", "property": "magnetic ordering temperature, exchange couplings and magnons", "method": {"name": "r²SCAN+U (U = 3 eV on Cu and 2.4 eV on Ni) fit to collinear orders' energies, with a classical Monte Carlo", "program": "The DFT code and UppASD 6.0.2", "known_error": "On oxides and fluorides with a U it was mostly too low, and came within a quarter of the measured ordering temperature for 7 of 9 in our first test but only 1 of 11 in a second, where it gave 0.1 to 2 times the measured one, and it was far too high for a ferromagnetic iodide."}, "notes": ["The couplings are from the energies of collinear orders, with the relaxed crystal held. 67 runs were made, in cells of up to 44 atoms. The k-meshes have 24 to 48 points.", "The magnons are from linear spin-wave theory without anisotropy.", "Without a U, this fit gave KCuF₃ five times its measured temperature, so with spins on Cu its temperatures may be far too high.", "The Curie–Weiss temperature is much rougher than an ordering temperature, and can have the wrong sign where couplings compete.", "A coupling's neighbours are the number of such pairs that an atom of its first site has, on average.", "With a U the couplings and magnons may still be too strong. Classical spins order too low, which can hide that in the temperature.", "The remaining notes are on the crystal's structure and ground state.", "In our tests on ten oxides and oxychlorides of divalent Cu, the gap in r²SCAN with a U missed measured ones by 0.4 eV on average, and was from 1.0 too narrow to 0.4 too wide.", "r²SCAN+U can choose the wrong magnetic order, or give one to a crystal that really has none.", "Where Cu is beyond divalent, the gap and the moments can be false: r²SCAN with a U gave both to LaCuO₃, whose films are paramagnetic metals (Wang et al., arXiv:2504.07369, 2025)."], "structure": {"cell": {"a": 5.344, "b": 6.333, "c": 7.364, "alpha": 81.36, "beta": 87.87, "gamma": 71.8}, "sites": [["Cu", "2i", 0.2319, 0.3415, 0.3144], ["Ni", "2i", 0.1621, 0.8415, 0.8537], ["P", "2i", 0.2724, 0.3022, 0.8777], ["P", "2i", 0.319, 0.8109, 0.4123], ["O", "2i", 0.1005, 0.5472, 0.8217], ["O", "2i", 0.1025, 0.1494, 0.927], ["O", "2i", 0.1495, 0.0479, 0.3312], ["O", "2i", 0.1988, 0.6312, 0.3917], ["O", "2i", 0.4035, 0.8062, 0.6107], ["O", "2i", 0.4071, 0.2298, 0.6912], ["O", "2i", 0.4723, 0.2827, 0.0222]], "relaxed_in": "r²SCAN+U (U = 3 eV on Cu and 2.4 eV on Ni)", "starting_structure": "a guess, made by putting other elements into another crystal's structure, and relaxing or resizing it with learned potentials"}, "values": {"neel_temperature_K": 19, "mean_field_temperature_K": 27, "curie_weiss_temperature_K": -17, "model_keeps_the_order": true, "magnon_bandwidth_meV": 17, "fastest_magnon_speed_km_per_s": 3.7, "slowest_magnon_speed_km_per_s": 1.0, "mean_spins_with_what_they_induce_μB": {"Cu": 1.0, "Ni": 2.0}, "chief_couplings": [{"pair": "Cu–Ni", "distance_Å": 3.08, "neighbours": 1, "spins": "opposed", "J_meV": -0.62}, {"pair": "Cu–Ni", "distance_Å": 3.34, "neighbours": 1, "spins": "opposed", "J_meV": -0.88}, {"pair": "Cu–Ni", "distance_Å": 4.22, "neighbours": 1, "spins": "opposed", "J_meV": 0.02}, {"pair": "Cu–Ni", "distance_Å": 4.77, "neighbours": 1, "spins": "opposed", "J_meV": 0.02}, {"pair": "Cu–Ni", "distance_Å": 4.92, "neighbours": 1, "spins": "parallel", "J_meV": 0.22}, {"pair": "Cu–Ni", "distance_Å": 5.37, "neighbours": 1, "spins": "parallel", "J_meV": 0.07}, {"pair": "Cu–Ni", "distance_Å": 6.2, "neighbours": 1, "spins": "opposed", "J_meV": -0.59}, {"pair": "Cu–Ni", "distance_Å": 6.2, "neighbours": 1, "spins": "parallel", "J_meV": -0.02}, {"pair": "Cu–Ni", "distance_Å": 6.41, "neighbours": 1, "spins": "opposed", "J_meV": -1.03}, {"pair": "Cu–Ni", "distance_Å": 7.02, "neighbours": 1, "spins": "parallel", "J_meV": -0.02}, {"pair": "Ni–Ni", "distance_Å": 3.24, "neighbours": 1, "spins": "opposed", "J_meV": -0.23}, {"pair": "Ni–Ni", "distance_Å": 4.94, "neighbours": 1, "spins": "parallel", "J_meV": 0.07}, {"pair": "Ni–Ni", "distance_Å": 5.29, "neighbours": 1, "spins": "parallel", "J_meV": 0.06}, {"pair": "Ni–Ni", "distance_Å": 5.3, "neighbours": 1, "spins": "opposed", "J_meV": -0.63}, {"pair": "Ni–Ni", "distance_Å": 5.34, "neighbours": 2, "spins": "parallel", "J_meV": 0.04}, {"pair": "Ni–Ni", "distance_Å": 5.43, "neighbours": 1, "spins": "parallel", "J_meV": -0.06}, {"pair": "Ni–Ni", "distance_Å": 6.33, "neighbours": 2, "spins": "opposed", "J_meV": -0.34}, {"pair": "Cu–Cu", "distance_Å": 4.87, "neighbours": 1, "spins": "parallel", "J_meV": -0.17}, {"pair": "Cu–Cu", "distance_Å": 5.05, "neighbours": 1, "spins": "opposed", "J_meV": -2.32}, {"pair": "Cu–Cu", "distance_Å": 5.15, "neighbours": 1, "spins": "parallel", "J_meV": 0.03}, {"pair": "Cu–Cu", "distance_Å": 6.33, "neighbours": 2, "spins": "opposed", "J_meV": -1.41}]}, "ground_state": {"method": "r²SCAN+U", "program": "dft", "energy_above_hull_meV_per_atom": 0, "magnetic_order": "antiferromagnetic"}, "notes_on_the_results": {"notes": ["They are fitted to E = −Σ J e·e over pairs of unit vectors, so a positive J favours parallel spins. There are 36 couplings, out to 7.4 Å, which take in those of longer bonds. Of the couplings, 15 are too small to tell from none, and taken as none. The fit has no separate term for 2 bonds within that reach, the shortest at 7.07 Å, so their couplings are either missing or taken in by others. The fit misses the energies by 0.02 meV per spin, where those energies span 6.5 meV per spin.", "All of one atom's couplings add up to: Cu +8.35, Ni +5.06 meV. In such a sum each counts as positive where it favours this order. In the model, parallel spins lie 6.4 meV per spin above this order, with the structure held.", "In the model this order is stable against every small turn, so no spiral, canting or other order lies lower.", "With the same couplings, quantum spins that all had one S would have mean-field and Curie–Weiss temperatures (S + 1)/S times as large as these classical ones. But the model's moments differ in size, and if the real spins do too, no such factor holds."]}, "run_times": {"this_property": ["r²SCAN+U single point, 67 runs (spin-polarised): from 10 s (22 atoms, 48 k-points) to 79 s (44 atoms, 36 k-points) on 16 vCPUs (Intel Xeon), summing to 32 min.", "UppASD, classical Heisenberg Monte Carlo temperature scan with the model's ground state and spin waves (8 spins and 68 couplings per cell, supercells of some thousands of spins): 17 s on 16 vCPUs (AMD EPYC).", "Together these used 8.6 vCPU-hours."]}}